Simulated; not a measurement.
{"formula": "CaCo2Ga", "space_group": "Pmma", "property": "relaxed structure and formation energy", "method": {"name": "r²SCAN", "program": "dft", "known_error": "On magnetic metals in our tests, it missed measured formation enthalpies by 0.08 eV per atom and volumes by 2% on average. Its competing phases and elements may have used any of our builds. Put on one zero, their energies agreed within 0.13 meV per atom in nine of ten, but about one magnetic run in fifty ended in another state."}, "notes": ["A learned potential took the relaxation's first steps, and DFT finished it. No distortion of lower symmetry was looked for, except any that an order of spins or orbitals brings, so the crystal may be unstable against one.", "The hull is built from a list of measured and predicted phases of these elements, in the same method. Most of those were relaxed by a learned potential and then loosely by DFT, which in a few left the potential's cell as it was.", "In our tests the cohesive energies of 22 transition metals missed by 0.4 eV per atom on average, and a compound carries its elements' errors in proportion.", "The states at the Fermi level are averaged over about 0.1 eV.", "A label such as Co1 counts that element's sites, in the structure's order.", "The formation energy is relative to fcc Ca, ferromagnetic fcc Co (lower in r²SCAN than its usual form) and α-Ga.", "Our list of phases has no other structure of this formula, so none was compared.", "r²SCAN puts the magnetic metals Cr, Fe and Co too low in energy beside many of their compounds, so one that has been made can seem unstable, most of all where that element is among its competing phases. In our tests, the formation energies of CoSb, Co₂P, Zr₂Co, HfCo₂, FeGe, FeSi and Cr₃Si lay about 0.1 to 0.2 eV per atom above measured ones, but those of Pt's alloys with Cr or Fe (CrPt₃, FePt, FePt₃ and Fe₃Pt) lay about as far below.", "r²SCAN can give a metal moments that are too large, or that the real one lacks, and can choose the wrong order."], "structure": {"cell": {"a": 4.952, "b": 3.931, "c": 6.985}, "sites": [["Ca", "2e", 0.25, 0, 0.3251], ["Co", "2b", 0, 0.5, 0], ["Co", "2e", 0.25, 0, 0.9161], ["Ga", "2f", 0.25, 0.5, 0.6807]], "relaxed_in": "r²SCAN", "before_relaxation": {"source": "a calculated one from the Alexandria database", "space_group": "Pmma", "cell": {"a": 4.984, "b": 3.954, "c": 6.924}, "sites": [["Ca", "2e", 0.25, 0, 0.318], ["Co", "2b", 0, 0.5, 0], ["Co", "2e", 0.25, 0, 0.9138], ["Ga", "2f", 0.25, 0.5, 0.6839]]}}, "values": {"formation_energy_eV_per_atom": -0.197, "energy_above_hull_meV_per_atom": 71, "cohesive_energy_eV_per_atom": 3.79, "band_gap_eV": 0.0, "states_at_fermi_level_per_eV_per_atom": 0.47, "unenhanced_sommerfeld_coefficient_mJ_per_K2_per_mol_of_atoms": 1.11, "density_g_per_cm3": 5.56, "volume_Å3_per_atom": 17.0, "magnetic_order": "ferromagnetic", "kind_of_order_is_decided_in_this_method": true, "net_moment_μB_per_formula_unit": 3.26, "dimensions_of_bonding": 3, "is_polar": false, "nearest_neighbours_Å": {"Co–Co": 2.4, "Co–Ga": 2.55, "Ca–Co": 2.86}, "neighbours": {"Ca": "7 Co (1 at 2.86, 2 at 3.00 and 4 at 3.25 Å), 6 Ga (4 at 3.16 and 2 at 3.17 Å) and 2 Ca at 3.48 Å", "Co1": "6 Co (4 at 2.40 and 2 at 2.48 Å), 2 Ga at 2.55 Å and 4 Ca at 3.25 Å [icosahedron]", "Co2": "6 Co (4 at 2.40 and 2 at 2.74 Å), 2 Ga at 2.56 Å and 3 Ca (1 at 2.86 and 2 at 3.00 Å)", "Ga": "4 Co (2 at 2.55 and 2 at 2.56 Å) and 6 Ca (4 at 3.16 and 2 at 3.17 Å)"}, "shortest_distances_of_other_pairs_Å": {"Ga–Ga": 3.54}, "lowest_mixture_of_other_formulas": [{"formula": "CaGa", "space_group": "Cmcm", "share_of_atoms": 0.5, "formation_energy_eV_per_atom": -0.534, "structure_is_from": "the Materials Project"}, {"formula": "Co", "share_of_atoms": 0.5}], "energy_above_that_mixture_meV_per_atom": 71}, "run_times": {"relaxation_and_ground_state": ["The learned potential PET-OMat, first guess at the structure, which DFT may not use (8 atoms): 9 s on 4 vCPUs (Intel Xeon).", "r²SCAN single point, 6 runs (8 atoms): from 11 s (72 k-points, spin-polarised) to 62 s (240 k-points, spin-polarised, light settings) on 4 vCPUs (Intel Xeon), summing to 2.6 min.", "r²SCAN single point, 19 runs (spin-polarised): from 7 s (8 atoms, 660 k-points) to 69 s (32 atoms, 180 k-points) on 16 vCPUs, summing to 7.2 min.", "r²SCAN relaxation, 7 runs (spin-polarised): from 16 s (8 atoms, 280 k-points, 6 steps) to 2.2 min (32 atoms, 72 k-points, 9 steps) on 16 vCPUs, summing to 5.4 min.", "r²SCAN single point (8 atoms, 240 k-points, spin-polarised, light settings): 5.0 min on 4 vCPUs (Intel Xeon).", "r²SCAN single point with band energies (8 atoms, 660 k-points, bands at 290 k-points, spin-polarised): 15 s on 16 vCPUs (Intel Xeon).", "Together these used 3.9 vCPU-hours."]}}